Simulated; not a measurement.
{"step": "Ni(CH2CHCH2)(Cp)* → Ni(Cp)* + CH2CHCH2*", "covered_by": "H*, 6 in the cell, or 5.2 a nm²", "abbreviations": {"Cp": "cyclopentadienyl, C5H5"}, "face": "NiSi₂(111)", "about": "Part of a network of reactions for the thermal atomic layer deposition of NiSi2 on itself. The slab was cut from the crystal at rev-vdW-DF2's lattice (a = 5.437 Å), and is 10.9 Å thick, with its lowest 50% of atoms held and Si outermost. In rev-vdW-DF2 it had the lowest surface energy of 18 endings of 9 low-index faces that aren't polar, each in its smallest cell, at chemical potentials midway between those of the film's equilibria with its two neighbouring solids. In rev-vdW-DF2's tests of this slab with Cl, CO and an adatom, a finer k-mesh than the energies' moved an energy of adsorption by up to 0.02 eV (2.5%), a wider cell (where the site was the same) by 0.009 eV (1.1%), and more held layers by 0.01 eV (1.2%), where the percentages are of those energies' mean size.", "method": "Plane-wave PAW DFT in our DFT code. rev-vdW-DF2 made the structures and vibrations, from starts that learned potentials proposed, and r²SCAN+rVV10, optB88-vdW and RPBE are single points on those structures. optB88-vdW is close kin to rev-vdW-DF2, so their agreement shows little. RPBE has no dispersion, so it binds large fragments too weakly, to the slab and to each other. A star marks what is adsorbed. Energies are electronic, with no zero-point energy unless they say so. PET-MAD ran with D3 dispersion. The slab is Ni36Si72, with its lowest 54 atoms held, in a cell of 1.15 nm² by 30 Å, with a dipole correction. Its k-mesh is 2×2 shifted for structures and 3×3 shifted for energies, which are extrapolated from a Gaussian smearing of 0.2 eV. Each energy had a search for lower electronic states. rev-vdW-DF2's also tested for a magnet, and the other methods have spin only where it found one. In a bond or a structure the slab's atoms are marked (s) and the layer's (l), and z is from the slab's highest atom under the layer alone. Atoms count as bonded within 1.22 times the sum of their covalent radii plus 0.1 Å, and hollows of different stacking aren't told apart. Wavenumbers are with the slab held still, so by the reduced mass the stretch of a bond to one of its atoms is too low, by up to about half where that atom is much the lighter. The layer is held still too, so the stretch of a heavy atom's bond to one of its light atoms can be several times too low. The layer's copies are spectators, and whatever the equation names is added to them. Every structure has that same count, which stay whole on the slab but are arranged anew, and its energy is taken against the layer alone, as its own search arranged it, which needn't be the lowest way. What is added can squeeze the spectators into the rest of a small cell, which can cost more than on a wide face at this coverage. Only a metal atom that is added, bare or in a complex, may bond to spectators, and not if one of its ligands is their like. Any other bond to one counts as another species, and so as another step. Whether such a layer would form, or last at a process's temperature, isn't tested here. Each reactant and product is at its lowest found, in a cell of its own with the whole layer. But Ni(CH2CHCH2)(Cp)* was sought by landing the free molecule, so a lower form may lie behind a barrier. A path may pass through such a form, and the values still count from the given one.", "the_layer_alone_in_rev-vdW-DF2": {"copies_by_their_bonds": {"H to 1 Si": 6}}, "search": "The learned potential PET-MAD began 32 scans, tried tops in 160 further arrangements of the spectators, and refined the lowest. DFT tried 3 of its lowest paths, and a lower one may exist. Moves between sites, of the spectators too, are taken to be faster than the step.", "known_errors": ["Against 15 barriers of small molecules on Ru, Rh, Ir and NiAl, derived from measurements (three are those of functionals that match molecular beams, one of them RPBE), the mean absolute error was 0.41 eV (46% of the mean size) in rev-vdW-DF2, 0.50 (55%) in r²SCAN+rVV10, 0.35 (39%) in optB88-vdW and 0.16 (18%) in RPBE. On average rev-vdW-DF2 put the 7 from the gas 0.56 eV (77%) too low, the 5 splittings on the surface 0.29 eV (31%) too low and the 3 recombinations 0.28 eV (22%) too high. In rev-vdW-DF2, 29 differences between them of over 0.2 eV (0.87 on average) were 58% off, and 86% had the right sign. So rev-vdW-DF2 missed our pass mark (0.2 eV and 25%, with differences under 50% off and 85% right in sign). RPBE met it. Trends between faces are barely tested. No measured case had a halogen, a precursor or a large ligand, or was on Mo or a silicide.", "In all 26 whole reactions that were checked against tabulated enthalpies (of metal halides, carbonyls and RuO₄), all four methods put the way from the gaseous precursor to the film too far uphill, by a mean 1.6 to 1.9 eV a molecule (47% to 57% of the mean size). Their spread doesn't show this error, and how it's shared among the steps is unknown.", "That check is of clean faces. Among spectators only two values were checked, water's binding among O on Ru and CO's barrier to burning among O on Rh (with 0.44 of a layer, against the measured 0.5), and the mean absolute error was 0.18 eV (20% of the mean size) in rev-vdW-DF2, 0.33 (37%) in r²SCAN+rVV10, 0.18 (21%) in optB88-vdW and 0.27 (30%) in RPBE. These are too few for a pass.", "A lower arrangement may exist. A fragment that is no step's reactant has seldom had such a start.", "Of 161 random states and tops on covered faces, a search twice as long from another seed found one lower by over 0.1 eV for 29 (18%), by 1.12 eV at most, and only a higher one for 25. It found one for 1 of the 2 that had none.", "In 14 random cases with no spin in the narrower cells, VASP's r²SCAN+rVV10 gave the saddles' heights over their two ends within 0.008 eV of this program's on average (1.0% of their mean size), and 0.04 eV at worst."], "outcome": "The top is a saddle that was converged on DFT's forces, with a negative curvature along its mode. DFT relaxations from its two sides gave the structures before and after it. Those could stop at 0.05 eV/Å, so either may be a shelf and no true minimum. It's the highest point of a path of several stages, not all of which DFT followed.", "top_above_the_reactants_eV": {"covered": {"rev-vdW-DF2": 0.52, "r²SCAN+rVV10": 0.71, "optB88-vdW": 0.48, "RPBE": 0.48, "range": "0.23 eV, 42% of their mean size (0.23 eV without RPBE)"}, "clean": {"rev-vdW-DF2": 0.31, "r²SCAN+rVV10": 0.43, "optB88-vdW": 0.25, "RPBE": 0.27}}, "top_above_the_free_molecule_eV": {"covered": {"rev-vdW-DF2": -1.03, "r²SCAN+rVV10": -1.06, "optB88-vdW": -1.18, "RPBE": 0.31, "range": "1.49 eV, 166% of their mean size (0.15 eV without RPBE)", "signs": "differ, but only by RPBE's"}, "clean": {"rev-vdW-DF2": -1.41, "r²SCAN+rVV10": -1.51, "optB88-vdW": -1.59, "RPBE": -0.18}}, "rise_of_the_top_from_the_clean_face_eV": {"rev-vdW-DF2": 0.38, "r²SCAN+rVV10": 0.45, "optB88-vdW": 0.41, "RPBE": 0.49, "range": "0.11 eV, 25% of their mean size (0.07 eV without RPBE)", "signs": "agree"}, "entrance": "PET-MAD pressed the molecule through the layer onto the slab and lifted it off in several ways, and DFT relaxed only the highest point of the lowest one or two, with the height of its centre held and springs that keep its bonds from stretching far, which can raise it. A point whose layer then moved by over 0.8 Å is passed over, so the easiest way in may be lower. It lay 3.4 Å from the slab, and at -0.36 eV against the free molecule in rev-vdW-DF2. So no clear barrier over the gas was seen, but the potential may hide one further in.", "rates": {"about": "By transition-state theory, at kT/h over the highest in free energy of the top and the two sides, with no tunnelling, diffusion or count of equivalent paths. Where two fragments meet, a constant is per site, and is to be multiplied by both coverages. The adsorbate's atoms vibrate harmonically on a rigid slab, with imaginary modes and those under 50 cm⁻¹ raised to that, which understates the entropy of what is loosely bound. They leave out the layer's own vibrations and the entropy of its arrangements. The products apart have no energy here, so no rise to them is counted.", "°C": [200, 300, 400], "forward": {"rev-vdW-DF2_zero_point_change_to_the_top_eV": -0.05, "rev-vdW-DF2_prefactor_over_the_top_at_300_°C_per_s": "4.3e+13", "log10_rate_constant_per_s": {"rev-vdW-DF2": [8.5, 9.5, 10.2], "r²SCAN+rVV10": [6.5, 7.8, 8.8], "optB88-vdW": [8.9, 9.8, 10.4], "RPBE": [8.9, 9.8, 10.5], "range": [2.4, 2.0, 1.7], "range_without_RPBE": [2.4, 2.0, 1.6]}}, "from_the_gas": {"about": "Of an ideal gas that is trapped at every collision, and then either leaves or takes this step, on 15 sites a nm². It assumes a free way to where the path begins, which may be a ready hole in the layer, so the real chance may be orders of magnitude lower.", "collisions_per_site_and_s_at_10_Pa": [6300.0, 5700.0, 5300.0], "log10_chance_per_collision_if_the_way_in_is_free": {"rev-vdW-DF2": [0.0, 0.0, 0.0], "r²SCAN+rVV10": [0.0, 0.0, 0.0], "optB88-vdW": [0.0, 0.0, 0.0], "RPBE": [-8.4, -7.6, -7.1], "range": [8.4, 7.6, 7.1], "range_without_RPBE": [0.0, 0.0, 0.0]}}}, "in_rev-vdW-DF2": {"apart": {"Ni(CH2CHCH2)(Cp)*": "Ni to 1 Si; C to 1 Si"}, "along_the_path": {"before": {"eV_against_the_top_on_the_structures_mesh": -0.18, "parting_Ni1–C2_Å": 2.17, "bonded": "Ni to 1 Ni and 2 Si; C to 1 Si"}, "top": {"eV_against_the_top_on_the_structures_mesh": 0.0, "parting_Ni1–C2_Å": 2.87, "bonded": "Ni to 1 Ni and 2 Si; C to 1 Si"}, "after": {"eV_against_the_top_on_the_structures_mesh": -0.71, "parting_Ni1–C2_Å": 4.19, "bonded": "Ni to 1 Ni and 2 Si; C to 1 Si"}}, "at_the_top": {"bonds_to_the_slab_Å": {"Ni1–Si(s)": [2.31, 2.31], "Ni1–Ni(s)": [2.63], "C7–Si(s)": [1.91]}, "own_bonds_Å": {"C2–C5": 1.34, "C5–C7": 1.49, "Ni1–C12": 2.03, "C10–C12": 1.44, "Ni1–C14": 2.11, "C12–C14": 1.44, "C14–C16": 1.43, "C10–C18": 1.41, "C16–C18": 1.41}, "bader_charge_e": -0.73, "bader_charges_e": {"Ni1": 0.13, "C2": -0.08, "C5": -0.03, "C7": -0.63, "C10": -0.09, "C12": -0.14, "C14": -0.13, "C16": -0.06, "C18": -0.04}, "work_function_eV": {"the_layer_alone": 4.86, "with_it": 4.34}, "wavenumbers_cm-1": "92i 42 63 85 91 104 122 139 149 159 169 182 221 364 403 517 570 585 586 717 736 778 795 806 812 848 878 887 916 958 990 998 1021 1037 1045 1098 1109 1192 1245 1281 1304 1321 1359 1389 1406 1427 1618 2895 2947 3041 3046 3113 3118 3128 3139 3144 3147", "to_the_nearest_spectators_Å": ["H15–H(l) 2.20", "H9–H(l) 2.39", "H8–H(l) 2.54"], "structure_Å": "Ni1 0.00 0.00 1.66; C2 -1.47 2.24 2.68; H3 -2.01 1.75 3.48; H4 -2.01 2.34 1.73; C5 -0.27 2.79 2.86; H6 0.21 2.70 3.85; C7 0.51 3.57 1.85; H8 0.34 4.65 1.99; H9 1.59 3.42 2.00; C10 1.26 -0.36 3.76; H11 2.28 -0.01 3.90; C12 0.86 -1.40 2.86; H13 1.53 -2.11 2.38; C14 -0.57 -1.54 2.99; H15 -1.18 -2.32 2.56; C16 -0.99 -0.64 4.02; H17 -2.01 -0.53 4.37; C18 0.13 0.06 4.50; H19 0.12 0.83 5.26; Ni(s) 0.13 1.01 -0.76; Si(s) -1.70 -0.21 0.11; Si(s) 1.77 -0.27 0.22; Si(s) 0.15 3.24 0.00; H(l) 0.11 -3.72 1.44; H(l) 3.91 3.25 1.44; H(l) 2.05 6.46 1.44"}}, "run_times": ["a search for a fragment's layers with the learned potential PET-MAD (135 atoms): 2,853 s on 16 vCPUs (AMD EPYC).", "anneals by molecular dynamics, and relaxations with a learned potential, and not DFT (114 atoms): 107 s on one shared H100.", "relaxations with a learned potential, and not DFT (114 atoms): 1 s on one shared H100.", "rev-vdW-DF2 relaxation of a slab in our DFT code, 5 runs (114 atoms): 42 to 116 s each on 16 vCPUs (AMD EPYC, Intel Xeon).", "rev-vdW-DF2 single point on a slab in our DFT code, with a search for lower electronic states, 4 runs (114 to 133 atoms): 54 to 510 s each on 16 vCPUs (AMD EPYC, Intel Xeon).", "a search for a fragment's poses with the learned potential PET-MAD (127 atoms): 819 s on 16 vCPUs (AMD EPYC).", "a search for a step's saddles with the learned potential PET-MAD, 2 runs (127 to 133 atoms): 3,008 to 4,001 s each on 16 vCPUs (AMD EPYC).", "a search for a fragment's poses among spectators with the learned potential PET-MAD (133 atoms): 1,194 s on 16 vCPUs (AMD EPYC).", "rev-vdW-DF2 search for a saddle and its ends in our DFT code, with the learned potential PET-MAD choosing the steps (133 atoms): 2,902 s on 16 vCPUs (Intel Xeon).", "r²SCAN+rVV10 single point on a slab in our DFT code, with a search for lower electronic states, 2 runs (114 to 133 atoms): 431 to 582 s each on 16 vCPUs (Intel Xeon).", "optB88-vdW single point on a slab in our DFT code, with a search for lower electronic states, 2 runs (114 to 133 atoms): 88 to 141 s each on 16 vCPUs (Intel Xeon).", "RPBE single point on a slab in our DFT code, with a search for lower electronic states, 2 runs (114 to 133 atoms): 103 to 147 s each on 16 vCPUs (Intel Xeon).", "rev-vdW-DF2 force constants of an adsorbate by finite differences in our DFT code, 4 runs (133 atoms): 673 to 926 s each on 16 vCPUs (Intel Xeon)."]}